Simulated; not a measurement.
{"formula": "Lu2TiO5", "space_group": "C2/c", "property": "band gap", "method": {"name": "HSE06, without phonons or spin–orbit coupling, but for the values that name the coupling", "program": "dft"}, "notes": ["The change that spin–orbit coupling makes to the gap is from HSE06 made self-consistent with it.", "Coordinates of k are in the reciprocal axes of the conventional cell."], "caution": "The crystal's structure or ground state is in some doubt; see the notes after the results.", "structure": {"cell": {"a": 11.428, "b": 5.192, "c": 7.387, "beta": 113.73}, "sites": [["Lu", "8f", 0.1395, 0.489, 0.2552], ["Ti", "4a", 0, 0, 0], ["O", "4e", 0, 0.169, 0.25], ["O", "8f", 0.0741, 0.3188, 0.9584], ["O", "8f", 0.1704, 0.1501, 0.6405]], "relaxed_in": "r²SCAN", "starting_structure": "a calculated one from the Alexandria database"}, "values": {"band_gap_eV": 4.67, "gap_type": "indirect", "valence_top_at": "zone-boundary point k = (1, 0, 0)", "conduction_bottom_at": "zone-boundary point k = (0.5, 0.5, 0)", "least_direct_gap_eV": 4.82, "least_direct_gap_at": "zone-boundary point k = (1, 0, 0)", "band_gap_with_spin_orbit_eV": 4.65, "least_direct_gap_with_spin_orbit_eV": 4.8}, "ground_state": {"method": "r²SCAN", "program": "dft", "energy_above_hull_meV_per_atom": 65, "band_gap_eV": 3.31, "magnetic_order": "none"}, "notes_on_the_results": {"notes": ["The remaining notes are on the crystal's structure and ground state.", "The crystal lies 65 meV per atom above another structure of this formula, one from the Materials Project in space group Pnma."], "on_the_method": {"known_error": "In our tests on 35 oxides of early transition metals to which it gave over 4 eV, HSE06's gap was always wider than the measured one, mostly an edge of absorption, by 1.0 eV on average."}}, "run_times": {"this_property": ["HSE06 single point with band energies (16 atoms, 30 k-points, bands at 6 k-points): 35 s on 16 vCPUs (AMD EPYC).", "r²SCAN+SOC single point with band energies (16 atoms, 36 k-points, with a search for the band edges over many further k-points): 13 s on 16 vCPUs (AMD EPYC).", "HSE06+SOC single point with band energies (16 atoms, 30 k-points, bands at 2 k-points): 1.8 min on 32 vCPUs (AMD EPYC).", "Together these used 71 vCPU-minutes."]}}